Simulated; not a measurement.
{"property": "binding energies and charge levels of a defect pair", "host": "bulk hexagonal BN", "formula": "BN", "space_group": "P6_3/mmc", "defect": "Mg on a site of B next to a vacancy of B", "symbol": "Mg_B–v_B", "method": "The defects' values and the gaps are calculated by DFT, and not measured. The main ones are the hybrid HSE06's, with PBE0's and r²SCAN's beside them where those were obtained. The program is the DFT code (and for some runs version 0.2.0), a plane-wave PAW code, at 420 eV, with one mean-value k-point in each supercell. In every functional the cell is held at the measured lattice, and the host's sites and the distances between them are r²SCAN's. At each charge r²SCAN relaxed many starts in the small cell (sites, bonds made or broken, spins and random moves), and the best of those in the main cell. HSE06 then relaxed the best few at the charges that might be stable, with further starts where a carrier might settle on one atom. PBE0, whose gap is wider, relaxed HSE06's lowest states again. Charged cells have Kumagai and Oba's correction (Phys. Rev. B 89, 195205), by our own code, with the static permittivity. Band edges are the perfect crystal's in the same functional, a hybrid's from a coarse mesh plus r²SCAN's change to a fine one, and they aren't shifted to the measured gap. As a check of the size, r²SCAN's lowest structures were relaxed again in the large cell. There is no spin–orbit coupling, dispersion term or vibrational energy. Each run's spin is collinear and fixed. Open shells with no net spin were tried only on dangling bonds in a covalent crystal, or where some moments had turned over by themselves. Holes on separate anions were mostly tried only with parallel spins, so their net spin is undecided.", "known_error": "Against 60 measured levels of pairs, most of them in Si and none a deep one in an oxide, this method's HSE06 missed by 0.09 eV on average and by at most 0.42, so close levels or spins may be in the wrong order, and 14 of the 60 came out metastable or at or beyond a band's edge. Against 18 measured binding energies HSE06 missed by 0.21 eV on average and by at most 0.74, nearly always binding too strongly. Other functionals' values weren't checked against measurements. Levels in wide-gap oxides and nitrides are probably less sure, since they move with the share of exact exchange. The large cell moved about 95% of r²SCAN's levels and bindings by 0.09 eV or less, though it tends to move a layered host's further. Searching 61 defects again, with three times the random moves, found a lower state in HSE06 for 5 of them, by 0.2 to 0.5 eV, and at 7 of 183 stable charges.", "definitions": "The two parts are nearest neighbours of their kinds of site, and an interstitial lies beside its partner or on an atom beside it. A binding energy is the separate parts' energy less the pair's, so it's positive where they attract. At a fixed charge the parts share it in the cheapest way that their counted states allow, which may leave a hole (h⁺) or an electron (e⁻) to the crystal. At a given Fermi level each has its own stable charge, and electrons come and go at that level. A neutral defect is the lowest of its neutral state and its charged ones with their carriers given to the crystal, at the band's edge or self-trapped. Each charge has the lowest sites, shape and spin that were found for it, so a level may join states on unlike sites. Levels are thermodynamic. Stable charges, structures and unlabelled values are HSE06's. A level at or just beyond an edge is of a localised state, and may lie inside the real gap, above all where HSE06's is too narrow. Another functional's values are for the same charges, from its own valence band, and may lie outside its own gap. They're left out where no such state was obtained in it, or its lowest isn't counted. A state isn't counted if a carrier has over 30% of its weight spread on the far half of the atoms, so shallow, hydrogen-like levels are missing, and such a donor or acceptor shows as charged across the gap. Nor is one in which the host breaks down at an extreme charge, by joining its anions with more holes than the parts bring or by further atoms leaving their sites, though most that have a milder charge's shape do count, as do most pairs with v_O at +2. Such states weren't searched in full. A state's energy is its cell's less the perfect cell's, with its electrons exchanged at the valence band's top and no reservoir for its atoms. Its nearest atoms are in Å from its middle. An atom's moment is the spin in its share of the cell, which can be a neighbour's dangling bond's. A small v is a vacancy.", "notes_with_values_in_HSE06_unless_they_name_another_method": ["Some of these results are doubtful; see the notes after them."], "band_gap_eV": {"HSE06": 5.55, "PBE0": 6.3, "r2SCAN": 4.79}, "binding_energies": {"at_fixed_charge": [{"reaction": "Mg_B(+1) + v_B(0) → Mg_B–v_B(+1)", "binding_eV": {"HSE06": 3.28, "PBE0": 3.28, "r2SCAN": 2.93, "r2SCAN_in_the_large_cell": 2.88}}, {"reaction": "Mg_B(0) + v_B(0) → Mg_B–v_B(0)", "doubt": "Undecided, since in HSE06 it would move by +1.3 eV with the rearranged states that aren't counted.", "binding_eV": {"HSE06": 3.37, "PBE0": 3.37, "r2SCAN": 4.11}}, {"reaction": "Mg_B(0) + v_B(-1) → Mg_B–v_B(-1)", "binding_eV": {"HSE06": 2.94, "PBE0": 2.95, "r2SCAN": 2.56, "r2SCAN_in_the_large_cell": 2.49}}, {"reaction": "Mg_B(-1) + v_B(-1) → Mg_B–v_B(-2)", "binding_eV": {"HSE06": 1.88, "PBE0": 1.88, "r2SCAN": 1.55, "r2SCAN_in_the_large_cell": 1.38}}, {"reaction": "Mg_B(-1) + v_B(-2) → Mg_B–v_B(-3)", "binding_eV": {"HSE06": 0.86, "PBE0": 0.86, "r2SCAN": 0.83, "r2SCAN_in_the_large_cell": 0.69}}, {"reaction": "Mg_B(-1) + v_B(-3) → Mg_B–v_B(-4)", "binding_eV": {"HSE06": 0.24, "PBE0": 0.24, "r2SCAN": 0.35, "r2SCAN_in_the_large_cell": 0.67}}], "by_fermi_level_in_HSE06": [{"fermi_level": "the valence band's top", "reaction": "Mg_B(+1) + v_B(0) → Mg_B–v_B(+1)", "doubt": "Undecided, since in HSE06 it would move by +0.4 eV with the rearranged states that aren't counted.", "binding_eV": {"HSE06": 3.28}}, {"fermi_level": "mid-gap", "reaction": "Mg_B(-1) + v_B(-1) → Mg_B–v_B(-1) + e⁻", "doubt": "Undecided, since in HSE06 it would move by +0.6 eV with the rearranged states that aren't counted.", "binding_eV": {"HSE06": 2.02}}, {"fermi_level": "the conduction band's bottom", "reaction": "Mg_B(-1) + v_B(-3) → Mg_B–v_B(-4)", "binding_eV": {"HSE06": 0.24}}], "between_neutral_defects_in_HSE06": {"doubt": "Undecided, since in HSE06 it would move by +1.3 eV with the rearranged states that aren't counted.", "binding_eV": {"HSE06": 3.37}, "with_their_carriers_in_the_crystal": []}}, "stable_charges_in_HSE06": [1, 0, -1, -2, -3, -4], "charge_transition_levels": [{"transition": "(+1/0)", "above_valence_band_eV": {"HSE06": 0.89, "PBE0": 1.25, "r2SCAN": -0.61}, "below_conduction_band_in_HSE06_eV": 4.66}, {"transition": "(0/-1)", "above_valence_band_eV": {"HSE06": 2.03, "PBE0": 2.41, "r2SCAN": 2.6}, "below_conduction_band_in_HSE06_eV": 3.52}, {"transition": "(-1/-2)", "above_valence_band_eV": {"HSE06": 2.92, "PBE0": 3.29, "r2SCAN": 2.54, "r2SCAN_in_the_large_cell": 2.72}, "below_conduction_band_in_HSE06_eV": 2.63}, {"transition": "(-2/-3)", "above_valence_band_eV": {"HSE06": 4.9, "PBE0": 5.27, "r2SCAN": 4.13, "r2SCAN_in_the_large_cell": 4.09}, "below_conduction_band_in_HSE06_eV": 0.65}, {"transition": "(-3/-4)", "above_valence_band_eV": {"HSE06": 5.3, "PBE0": 5.68, "r2SCAN": 4.79, "r2SCAN_in_the_large_cell": 4.22}, "below_conduction_band_in_HSE06_eV": 0.25}], "parts_alone": {"Mg_B": {"stable_charges_in_HSE06": [1, 0, -1], "charge_transition_levels": [{"transition": "(+1/0)", "above_valence_band_eV": {"HSE06": 0.98, "PBE0": 1.35, "r2SCAN": 0.57, "r2SCAN_in_the_large_cell": 0.61}, "below_conduction_band_in_HSE06_eV": 4.57}, {"transition": "(0/-1)", "above_valence_band_eV": {"HSE06": 1.85, "PBE0": 2.22, "r2SCAN": 1.53, "r2SCAN_in_the_large_cell": 1.61}, "below_conduction_band_in_HSE06_eV": 3.7}]}, "v_B": {"stable_charges_in_HSE06": [0, -1, -2, -3], "charge_transition_levels": [{"transition": "(0/-1)", "above_valence_band_eV": {"HSE06": 1.6, "PBE0": 1.99, "r2SCAN": 1.06, "r2SCAN_in_the_large_cell": 1.1}, "below_conduction_band_in_HSE06_eV": 3.95}, {"transition": "(-1/-2)", "above_valence_band_eV": {"HSE06": 3.88, "PBE0": 4.26, "r2SCAN": 3.41, "r2SCAN_in_the_large_cell": 3.39}, "below_conduction_band_in_HSE06_eV": 1.67}, {"transition": "(-2/-3)", "above_valence_band_eV": {"HSE06": 4.68, "PBE0": 5.05, "r2SCAN": 4.32, "r2SCAN_in_the_large_cell": 4.21}, "below_conduction_band_in_HSE06_eV": 0.87}]}}, "states": [{"method": "HSE06", "charge": 3, "stable_for_fermi_levels_eV": null, "net_spin_μB": 3, "structure": "One B lies between the sites, with 3 N at 1.41 to 1.55 Å. One Mg lies between the sites, with 6 N at 2.01 to 2.59 Å. A 3-fold site of B is empty, 1.29 Å from the B and 1.83 Å from the Mg. Those two atoms are 2.91 Å apart. Of the host's other atoms, these have drawn together: B–N from 2.50 to 1.54 Å and B–N from 2.50 to 1.59 Å. Of the host's other atoms, these have drawn apart: N–N from 1.45 to 2.58 Å. Its largest moments, in μB, are 0.72 on N, 0.55 on N, 0.51 on N, 0.27 on N, 0.24 on N and 0.12 on N.", "energy_eV": {"HSE06": -1598.621}, "of_which_Kumagai_Oba_correction_eV": 2.808}, {"method": "HSE06", "charge": 2, "stable_for_fermi_levels_eV": null, "net_spin_μB": 4, "structure": "One Mg lies between the sites, with 4 N at 1.98 to 2.20 Å and 1 B at 2.58 Å. A 3-fold site of B is empty, 1.17 Å from the Mg. Of the host's other atoms, these have drawn together: B–N from 2.50 to 1.59 Å. Of the host's other atoms, these have drawn apart: N–N from 1.45 to 2.41 Å. Its largest moments, in μB, are 0.89 on N, 0.70 on N, 0.63 on N, 0.63 on N and 0.28 on N.", "energy_eV": {"HSE06": -1599.357}, "of_which_Kumagai_Oba_correction_eV": 1.2}, {"method": "HSE06", "charge": 1, "stable_for_fermi_levels_eV": [0.0, 0.89], "net_spin_μB": 1, "structure": "One Mg lies between the sites, with 5 N at 1.96 to 2.51 Å and 1 B at 2.48 Å. A 3-fold site of B is empty, 1.13 Å from the Mg. Of the host's other atoms, these have drawn together: B–N from 2.50 to 1.58 Å. Of the host's other atoms, these have drawn apart: N–N from 1.45 to 2.44 Å. Its largest moments, in μB, are 0.74 on N, 0.61 on N, -0.53 on N, -0.28 on N and 0.26 on N. With opposed moments it may be a broken-symmetry stand-in, in which case the true spin state and the gaps to other spins may differ.", "energy_eV": {"HSE06": -1599.87}, "of_which_Kumagai_Oba_correction_eV": 0.297, "nearest_atoms": ["Mg -0.26 0.06 -0.50", "N 1.56 -0.72 0.25", "N 0.35 1.51 0.67", "N -1.91 -0.84 0.42", "N -2.11 1.58 0.22", "N -3.27 -0.98 0.47"], "next_state_found": {"method": "HSE06", "higher_by_eV": {"HSE06": 0.0}, "net_spin_μB": 3, "structure": "One Mg lies between the sites, with 5 N at 1.96 to 2.49 Å and 1 B at 2.48 Å. A 3-fold site of B is empty, 1.14 Å from the Mg. Of the host's other atoms, these have drawn together: B–N from 2.50 to 1.57 Å. Of the host's other atoms, these have drawn apart: N–N from 1.45 to 2.45 Å. Its largest moments, in μB, are 0.75 on N, 0.61 on N, 0.54 on N, 0.29 on N and 0.26 on N."}}, {"method": "HSE06", "charge": 0, "stable_for_fermi_levels_eV": [0.89, 2.03], "net_spin_μB": 2, "structure": "One Mg lies 0.88 Å from a 3-fold site of B, with 4 N at 1.90 to 2.39 Å. Of the host's other atoms, these have drawn together: B–N from 2.50 to 1.59 Å. Of the host's other atoms, these have drawn apart: N–N from 1.45 to 2.49 Å. Its largest moments, in μB, are 0.77 on N, 0.63 on N and 0.23 on N.", "energy_eV": {"HSE06": -1598.983}, "of_which_Kumagai_Oba_correction_eV": 0, "nearest_atoms": ["Mg 0.00 0.00 0.00", "N 0.44 1.54 1.03", "N 1.72 -0.81 0.48", "N -1.76 -0.86 0.69", "N -1.99 1.61 0.53", "N -3.12 -1.00 0.75"], "next_state_found": {"method": "HSE06", "higher_by_eV": {"HSE06": 0.41}, "net_spin_μB": 2, "structure": "One Mg lies between the sites, with 5 N at 1.97 to 2.51 Å and 1 B at 2.50 Å. A 3-fold site of B is empty, 1.11 Å from the Mg. Of the host's other atoms, these have drawn together: N–N from 2.50 to 1.47 Å. Its largest moments, in μB, are 0.69 on N, 0.50 on N, 0.32 on N and 0.18 on N."}}, {"method": "HSE06", "charge": -1, "stable_for_fermi_levels_eV": [2.03, 2.92], "net_spin_μB": 1, "structure": "One Mg lies 0.81 Å from a 3-fold site of B, with 4 N at 1.90 to 2.51 Å. Of the host's other atoms, these have drawn together: N–N from 2.50 to 1.48 Å. Its largest moments, in μB, are 0.73 on N and 0.13 on N.", "energy_eV": {"HSE06": -1596.953}, "of_which_Kumagai_Oba_correction_eV": 0.324, "nearest_atoms": ["Mg 0.00 0.00 0.00", "N -0.49 1.59 -0.93", "N -1.76 -0.78 -0.39", "N 1.66 -0.85 -0.62", "N 1.96 1.62 -0.57"], "next_state_found": {"method": "HSE06", "higher_by_eV": {"HSE06": 0.27}, "net_spin_μB": 1, "structure": "One N lies between the sites, with 3 B at 1.43 to 1.63 Å. One Mg lies 0.94 Å from a 3-fold site of B, with 4 N at 1.87 to 2.36 Å. A 3-fold site of N is empty, 1.15 Å from the N and 2.70 Å from the Mg. Those two atoms are 2.74 Å apart. Of the host's other atoms, these have drawn together: N–N from 2.50 to 1.38 Å. Its largest moments, in μB, are 0.53 on N and 0.23 on N."}}, {"method": "HSE06", "charge": -2, "stable_for_fermi_levels_eV": [2.92, 4.9], "net_spin_μB": 0, "structure": "One N lies between the sites, with 3 B at 1.43 to 1.62 Å. One Mg lies 0.86 Å from a 3-fold site of B, with 4 N at 1.88 to 2.49 Å. A 3-fold site of N is empty, 1.17 Å from the N and 2.65 Å from the Mg. A 3-fold site of B is empty, 2.12 Å from the N and 2.18 Å from the Mg. The two empty sites are 1.45 Å apart. Those two atoms are 2.73 Å apart. Of the host's other atoms, these have drawn together: N–N from 2.50 to 1.49 Å.", "energy_eV": {"HSE06": -1594.035}, "of_which_Kumagai_Oba_correction_eV": 1.26, "nearest_atoms": ["N -0.65 -0.89 0.65", "Mg -0.03 1.74 0.27", "N 1.43 0.81 -0.61", "N 2.25 -0.44 -0.51", "B -0.44 -2.15 -0.01", "B -1.79 -0.12 0.16", "B -0.34 -0.81 2.23", "N -1.85 1.27 0.25", "N -0.28 3.62 -0.37"], "next_state_found": {"method": "HSE06", "higher_by_eV": {"HSE06": 0.02}, "net_spin_μB": 0, "structure": "One Mg lies 0.84 Å from a 3-fold site of B, with 4 N at 1.90 to 2.23 Å and 1 B at 2.33 Å. A 3-fold site of B is empty, 1.81 Å from the Mg. Of the host's other atoms, these have drawn together: N–N from 2.50 to 1.48 Å."}}, {"method": "HSE06", "charge": -3, "stable_for_fermi_levels_eV": [4.9, 5.3], "net_spin_μB": 1, "structure": "One N lies between the sites, with 2 B at 1.42 to 1.57 Å and 1 Mg at 1.98 Å. One Mg lies 0.99 Å from a 3-fold site of B, with 4 N at 1.93 to 2.28 Å and 1 B at 2.31 Å. A 3-fold site of N is empty, 1.32 Å from the N and 1.02 Å from the Mg. A 3-fold site of B is empty, 2.03 Å from the N and 1.60 Å from the Mg. The two empty sites are 1.45 Å apart. Those two atoms are 1.98 Å apart. Its largest moments, in μB, are 0.75 on N and 0.10 on N.", "energy_eV": {"HSE06": -1589.135}, "of_which_Kumagai_Oba_correction_eV": 2.788, "nearest_atoms": ["N -0.63 0.14 -1.03", "Mg 0.23 -0.78 0.49", "N 0.84 2.09 0.18", "B -1.72 0.76 -0.34", "B -0.47 0.01 -2.58", "N 2.26 -0.27 0.73", "N 1.17 -2.42 0.93"], "next_state_found": {"method": "HSE06", "higher_by_eV": {"HSE06": 0.67}, "net_spin_μB": 1, "structure": "One N lies between the sites, with 3 B at 1.43 to 1.63 Å. One Mg lies between the sites, with 4 N at 1.94 to 2.06 Å. A 3-fold site of B is empty, 5.09 Å from the N and 1.30 Å from the Mg. A 3-fold site of B is empty, 1.95 Å from the N and 2.39 Å from the Mg. A 3-fold site of N is empty, 1.01 Å from the N and 3.10 Å from the Mg. Those two atoms are 3.96 Å apart. Its largest moments, in μB, are 0.68 on N and 0.19 on N."}}, {"method": "HSE06", "charge": -4, "stable_for_fermi_levels_eV": [5.3, 5.55], "net_spin_μB": 0, "structure": "One N lies between the sites, with 2 B at 1.36 to 1.50 Å and 1 Mg at 1.96 Å. One Mg lies about midway between a 3-fold site of B and a 3-fold site of N, both empty, with 4 N at 1.91 to 2.20 Å and 2 B at 2.34 to 2.44 Å. A 3-fold site of B is empty, 1.99 Å from the N and 1.73 Å from the Mg. Those two atoms are 1.96 Å apart. Of the host's other atoms, these have drawn together: B–N from 3.33 to 1.61 Å.", "energy_eV": {"HSE06": -1583.836}, "of_which_Kumagai_Oba_correction_eV": 5.051, "nearest_atoms": ["N -0.10 -0.81 -0.86", "Mg -0.81 0.47 0.44", "B -0.26 -1.86 -0.02", "B -0.30 -0.48 -2.31", "N 0.80 1.95 0.70", "N 2.35 -0.46 1.39", "N -1.62 2.13 0.95", "B 2.17 -0.39 2.99"], "next_state_found": {"method": "HSE06", "higher_by_eV": {"HSE06": 0.03}, "net_spin_μB": 0, "structure": "One Mg lies between the sites, with 5 N at 2.01 to 2.38 Å and 1 B at 2.59 Å. A 3-fold site of B is empty, 1.60 Å from the Mg. A 3-fold site of B is empty, 2.05 Å from the Mg. The two empty sites are 3.63 Å apart. Of the host's other atoms, these have drawn together: B–N from 3.33 to 1.61 Å."}}], "search": {"charges_tried": [-6, -5, -4, -3, -2, -1, 0, 1, 2, 3, 4], "r2SCAN_relaxations_in_the_small_cell": 639, "r2SCAN_relaxations_in_the_main_cell": 84, "HSE06_relaxations": 51}, "host_crystal": {"lattice": "measured (Wyckoff, Crystal Structures, volume 1, 1963), with the atoms relaxed in r²SCAN", "primitive_cell_Å": ["2.5040 0.0000 0.0000", "-1.2520 2.1685 0.0000", "0.0000 0.0000 6.6610"], "atoms_Å": ["B 0.0000 1.4457 1.6652", "B 1.2520 0.7228 4.9958", "N 0.0000 1.4457 4.9958", "N 1.2520 0.7228 1.6652"], "static_permittivity_in_r2SCAN_xx_yy_zz": [6.2, 6.2, 3.1], "supercells": {"small": {"atoms": 96, "nearest_image_Å": 10}, "main": {"atoms": 168, "nearest_image_Å": 12.8, "matrix": [[-2, 3, -1], [-2, 3, 1], [5, 3, -1]], "k_point": [0.23, 0.27, 0.25]}, "large": {"atoms": 344, "nearest_image_Å": 15.9}}}, "notes_on_the_results": {"notes_with_values_in_HSE06_unless_they_name_another_method": ["Mg_B–v_B(+1) is metastable: in r²SCAN the same atoms are 1.98 eV lower as another defect, which isn't counted and wasn't itself searched. There: One B lies between the sites, with 3 N at 1.43 to 1.62 Å. One N lies on a 3-fold site of B, with 2 N at 1.39 to 1.40 Å and 1 Mg at 2.20 Å. One Mg lies 0.84 Å from a 3-fold site of B, with 4 N at 1.92 to 2.45 Å. A 3-fold site of B is empty, 1.09 Å from the B, 2.56 Å from the N and 2.20 Å from the Mg. A 3-fold site of N is empty, 2.08 Å from the B, 1.46 Å from the N and 1.20 Å from the Mg. The two empty sites are 1.45 Å apart. Its largest moments, in μB, are 0.53 on N, 0.16 on N and 0.10 on N.", "Mg_B–v_B(+1) has another spin within 0.1 eV, so its spin is undecided.", "Mg_B–v_B(0) is metastable: in HSE06 the same atoms are 1.31 eV lower as another defect, which isn't counted and wasn't itself searched. There: One Mg lies 0.79 Å from a 3-fold site of B, with 3 N at 1.91 to 2.15 Å and 1 B at 2.33 Å. One N lies on a 3-fold site of B, with 2 N at 1.37 to 1.39 Å and 1 Mg at 2.15 Å. A 3-fold site of N is empty, 1.18 Å from the Mg and 1.47 Å from the N. Those two atoms are 2.15 Å apart. Its largest moments, in μB, are 0.63 on B, 0.61 on N, 0.16 on N and 0.14 on Mg.", "Mg_B–v_B(0) has no site that counts as empty, since an atom has moved to within 1 Å of the vacancy's.", "Mg_B–v_B(-1) has no site that counts as empty, since an atom has moved to within 1 Å of the vacancy's.", "Mg_B–v_B(-2) moves, in r²SCAN, by +0.29 eV in the large cell, so its energy isn't converged with the size.", "Mg_B–v_B(-3) moves, in r²SCAN, by +0.24 eV in the large cell, so its energy isn't converged with the size.", "Mg_B–v_B(-3) has a charge correction of 2.8 eV, so its energy is less sure.", "Mg_B–v_B(-3) fits a point charge poorly, so its correction may be off by 0.2 eV, by a rough estimate.", "Mg_B–v_B(-4) moves, in r²SCAN, by -0.33 eV in the large cell, so its energy isn't converged with the size.", "Mg_B–v_B(-4) has a charge correction of 5.1 eV, so its energy is less sure.", "Mg_B–v_B(-4) fits a point charge poorly, so its correction may be off by 0.2 eV, by a rough estimate.", "In r²SCAN, at some Fermi levels, the atoms of Mg_B–v_B are lower as another defect of charge +2, which isn't counted. There: One B lies between the sites, with 3 N at 1.43 to 1.62 Å. One N lies on a 3-fold site of B, with 2 N at 1.31 to 1.33 Å and 1 Mg at 2.44 Å. One Mg lies 0.92 Å from a 3-fold site of B, with 4 N at 1.93 to 2.44 Å. A 3-fold site of B is empty, 1.09 Å from the B, 2.62 Å from the N and 2.26 Å from the Mg. A 3-fold site of N is empty, 2.09 Å from the B, 1.55 Å from the N and 1.33 Å from the Mg. The two empty sites are 1.45 Å apart.", "v_B(-3) has a charge correction of 3.1 eV, so its energy is less sure.", "In r²SCAN, at some Fermi levels, the atoms of v_B are lower as another defect of charge +1, which isn't counted. There: One N lies 0.32 Å from a 3-fold site of B, with 2 N at 1.31 Å. A 3-fold site of N is empty, 1.64 Å from the N. Of the host's other atoms, these have drawn together: B–B from 2.50 to 2.00 Å."]}, "run_times": ["search of many r²SCAN relaxations, four at a time, in the small cell, 16 runs (95 to 96 atoms): 441 to 3,894 s each on 16 vCPUs (AMD EPYC, Intel Xeon).", "r²SCAN relaxation, in the main cell, 85 runs: 37 to 1,162 s each on 8 vCPUs (AMD EPYC, Intel Xeon).", "HSE06 band edges, in the primitive cell (4 atoms): 6 s on 32 vCPUs (AMD EPYC).", "r²SCAN band edges, in the primitive cell, 2 runs (4 atoms): 7 s each on 32 vCPUs (AMD EPYC).", "HSE06 relaxation, in the main cell, 51 runs: 5 to 17 s each on one H100.", "HSE06 relaxation, in the main cell, which ended unfinished, 2 runs: 20 to 21 s each on one H100.", "r²SCAN relaxation, in the large cell, 7 runs: 4 to 10 s each on one H100.", "PBE0 relaxation, in the main cell, 7 runs: 4 to 9 s each on one H100.", "PBE0 band edges, in the primitive cell (4 atoms): 7 s on 32 vCPUs (AMD EPYC)."]}